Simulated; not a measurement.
{"formula": "CuSbS2", "space_group": "Pnma", "property": "the optical frequencies, with the atoms that move in each", "method": {"name": "lattice dynamics at Γ, starting from the crystal as relaxed in RPBE", "program": "our DFT code", "run_in": "RPBE", "as_run": ["Our DFT code calculated the vibrations at Γ by perturbation theory in RPBE, for the relaxed crystal."], "in_general": "The harmonic frequencies at the zone centre of the primitive cell are calculated in the ground state's own method and magnetic order, for a metal or an insulator. They leave out the longitudinal shift, anharmonicity and the rest of the zone, so they can't show that a crystal is stable. Against 15 or more crystals' measurements, r²SCAN's and HSE06's highest frequency was typically 2 or 3% off, more if soft. Our DFT code gives the force constants, or VASP the forces on displaced atoms, from which our own scripts take them. The scripts impose the crystal's symmetry and the acoustic sum rule, and find the modes."}, "notes": ["Our DFT code calculated the vibrations at Γ by perturbation theory in RPBE, for the relaxed crystal."], "structure": {"cell": {"a": 6.23, "b": 3.881, "c": 14.818}, "sites": [["Cu", "4c", 0.2586, 0.25, 0.1718], ["Sb", "4c", 0.2586, 0.25, 0.9325], ["S", "4c", 0.1322, 0.25, 0.3217], ["S", "4c", 0.3679, 0.25, 0.5985]], "relaxed_in": "RPBE", "starting_structure": "a measured one from the Crystallography Open Database"}, "values": {"lowest_optical_vibration_at_Γ_in_cm⁻¹": 30, "highest_vibration_at_Γ_without_the_longitudinal_shift_in_cm⁻¹": 311}, "notes_on_the_results": {"notes": ["Optical vibrations at Γ in cm⁻¹, each with the element that has the largest share of its kinetic energy: 30 (75% Sb), 34 (81% Sb), 40 (86% Sb), 40 (44% Cu), 43 (66% Sb), 43 (63% Sb), 59 (49% Cu), 61 (79% Cu), 61 (76% Cu), 65 (74% Cu), 66 (49% Sb), 70 (45% Sb), 76 (71% Cu), 83 (60% Sb), 94 (75% Sb), 108 (74% Cu), 116 (69% Cu), 120 (73% Cu), 120 (81% Cu), 129 (43% Cu), 129 (60% Cu), 145 (60% S), 156 (79% S), 156 (92% S), 164 (87% S), 179 (72% S), 185 (88% S), 189 (88% S), 206 (82% S), 210 (92% S), 220 (82% S), 220 (92% S), 222 (80% S), 225 (84% S), 226 (82% S), 251 (89% S), 252 (88% S), 272 (87% S), 273 (86% S), 288 (86% S), 289 (89% S), 303 (91% S), 306 (91% S), 306 (85% S), 311 (87% S). In a polar crystal these are the transverse frequencies.", "Each element's frequency in cm⁻¹, if one of its atoms moved in every primitive cell, all in step, with the other atoms held, as a root mean square over sites and directions: Cu 111, Sb 117 and S 222. That leaves out the forces between an atom and its own copies, the nearest 3.9 Å away, so an atom that moved alone could be far faster. The root mean square of all the frequencies at Γ, with the three acoustic ones as zero, is 176 cm⁻¹."]}, "run_times": {"this_calculation": ["Our DFT code, RPBE DFPT Γ-point phonons with their ground state, 2 runs (16 atoms): 5.8 min (112 k-points) and 21 min (420 k-points) on 16 vCPUs."]}}